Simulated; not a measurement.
{"formula": "Co8RhS8", "space_group": "Fm-3m", "property": "Raman spectrum", "method": {"name": "harmonic modes at Γ, from force constants by displacements in r²SCAN", "program": "The DFT code, with our own scripts for the modes and their symmetries", "known_error": "In our tests on 8 metals, half of 23 measured Raman lines were met within 2.1%, but three were 13 to 15% off."}, "notes": ["Only a few kinds of bond are examined in naming a mode's motion, so it may also stretch others.", "The lines' areas aren't calculated.", "The magnetic order has less symmetry than the atoms, and the modes are averaged over its domains, so any splitting that it causes is left out.", "Scattering by magnons is left out.", "The k-points can move a metal's low modes far: in our tests a denser mesh raised one by half in one metal, and made a large imaginary one real in another.", "The remaining notes are on the crystal's structure and ground state.", "r²SCAN puts the magnetic metals Cr, Fe and Co too low in energy beside many of their compounds, so this crystal's energy above the hull may be too high."], "caution": "Some of these results are doubtful; see the notes after them.", "values": {"lines_allowed_by_symmetry": 8, "strongest_line_cm-1": null, "strongest_line_percent_of_area": null, "strongest_line_efficiency_1e-9_per_cm_per_sr": null, "total_efficiency_1e-9_per_cm_per_sr": null, "lines": [{"frequency_cm-1": 154, "symmetry": "T2g", "kinetic_energy_and_motion": "Co 68%, S 32%"}, {"frequency_cm-1": 226, "symmetry": "Eg", "kinetic_energy_and_motion": "Co 70%, S 30%"}, {"frequency_cm-1": 260, "symmetry": "T2g", "kinetic_energy_and_motion": "Co 91%"}, {"frequency_cm-1": 290, "symmetry": "A1g", "kinetic_energy_and_motion": "Co 98%"}, {"frequency_cm-1": 341, "symmetry": "T2g", "kinetic_energy_and_motion": "S 93%; stretches Co–S"}, {"frequency_cm-1": 404, "symmetry": "T2g", "kinetic_energy_and_motion": "S 66%, Co 34%; stretches Co–S"}, {"frequency_cm-1": 416, "symmetry": "Eg", "kinetic_energy_and_motion": "S 70%, Co 30%; stretches Co–S"}, {"frequency_cm-1": 452, "symmetry": "A1g", "kinetic_energy_and_motion": "S 98%; stretches Co–S"}], "optical_modes_by_where_symmetry_allows_them": {"Raman": "2A1g + 2Eg + 4T2g", "infrared": "5T1u", "neither Raman nor infrared": "A2u + Eu + 2T1g + 2T2u"}}, "structure": {"cell": {"a": 9.83}, "sites": [["Co", "32f", 0.3739, 0.3739, 0.3739], ["Rh", "4a", 0, 0, 0], ["S", "8c", 0.25, 0.25, 0.25], ["S", "24e", 0.2438, 0, 0]], "relaxed_in": "r²SCAN", "starting_structure": "a calculated one from the Materials Project"}, "ground_state": {"method": "r²SCAN", "program": "dft", "energy_above_hull_meV_per_atom": 12, "magnetic_order": "antiferromagnetic", "kind_of_order_is_decided_in_this_method": false}, "notes_on_the_results": {"notes": ["In r²SCAN the crystal has no gap, so any laser would be in resonance.", "A separate calculation of its harmonic spectrum, by frozen waves, found no imaginary mode at its own wavevectors.", "The remaining notes are on the crystal's structure and ground state.", "The magnetic order is undecided, since the lowest states are too close to rank with confidence. DFT often gives a metal weak moments that the real one lacks, so this one's may not be real."]}, "run_times": {"this_property": ["r²SCAN finite-difference Γ-point phonons with their ground state (17 atoms, 7×7×7 k-mesh, spin-polarised): 1.9 h on 16 vCPUs (Intel Xeon)."]}}